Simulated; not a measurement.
{"formula": "ScCo3Zn9", "space_group": "C2/m", "property": "Bader charges", "method": {"name": "r²SCAN, with Bader's analysis of the density", "program": "our DFT code", "known_error": "In our tests on over 100 crystals, our DFT code's and VASP's mean charges of an element differed by 0.01 e in the median, and by about 0.3 e at most, in perchlorates, where our DFT code's match a calculation with all the electrons."}, "notes": ["Sites are numbered by element in the order of the structure's list, and are given only where an element's atoms differ by 0.05 e or more.", "A Bader charge is not an oxidation state: in a salt it's usually smaller, and in an alloy it also counts how the atoms share the space.", "Our own script averages the atoms' charges, and gives any maximum of the density on a bond between two like atoms of a non-metal or metalloid to those atoms.", "Electrons between the atoms, as in an electride, count as an atom's unless the density has a maximum there.", "The remaining notes are on the crystal's structure and ground state.", "r²SCAN puts the magnetic metals Cr, Fe and Co too low in energy beside many of their compounds, so one that has been made can seem unstable, most of all where that element is among its competing phases.", "r²SCAN can give a metal moments that are too large, or that the real one lacks, and can choose the wrong order."], "structure": {"cell": {"a": 4.901, "b": 11.92, "c": 6.593, "beta": 111.25}, "sites": [["Sc", "2a", 0, 0, 0], ["Co", "2c", 0, 0, 0.5], ["Co", "4e", 0.25, 0.25, 0], ["Zn", "2d", 0, 0.5, 0.5], ["Zn", "8j", 0.1134, 0.3902, 0.2162], ["Zn", "8j", 0.1538, 0.1727, 0.3346]], "relaxed_in": "r²SCAN", "starting_structure": "a calculated one from the Alexandria database"}, "values": {"mean_charges_e": {"Sc": 1.59, "Co": -0.33, "Zn": -0.07}, "charges_of_unlike_sites_e": {"Co1": -0.37, "Co2": -0.31, "Zn1": -0.12, "Zn2": -0.11, "Zn3": -0.01}, "mean_basin_volumes_Å3": {"Sc": 11.8, "Co": 13.3, "Zn": 14.2}}, "ground_state": {"method": "r²SCAN", "program": "our DFT code", "energy_above_hull_meV_per_atom": 20, "magnetic_order": "ferromagnetic"}, "run_times": {"this_property": ["Our DFT code, r²SCAN single point with Bader charges (13 atoms, 600 k-points, spin-polarised): 86 s on 16 vCPUs (AMD EPYC)."]}}